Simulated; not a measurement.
{"material": "amorphous Al₆₈Sr₃₂ oxide", "family": "silicate glasses and oxynitrides", "design": {"base": "Al", "second": "Sr", "second_percent": 32, "third": null, "third_percent": 0, "fourth": null, "fourth_percent": 0, "nitrogen": 0}, "nominal_atomic_percent": {"Al": 29.06, "O": 57.26, "Sr": 13.68}, "method": "One cell of this glass, which learned potentials quenched from the melt and DFT then relaxed. One cell's values scatter about the glass's. Springs kept the hot anions from pairing. So fast a quench leaves more disorder than a real glass has, and the composition may really crystallise or unmix. VASP then calculated the cells in r²SCAN+rVV10 at one k-point, without spin. A cell counts as relaxed if no force is over 0.15 eV/Å. A learned potential proposes how the ions follow a strain or a field, and directions in which it slides are pinned. That can leave one cell's modulus a fifth too high. The moduli are Voigt's averages, an upper bound. Neighbours are counted within 1.32 times the cation's usual distance to its three nearest anions, and their means are over the cations. The mean bond length averages each kind of bond's median. The formation energy is from the elements' crystals and molecules, whose runs had their own cutoff and k-meshes, with no correction. The electrons' responses are plain r²SCAN's. The spectrum is of independent electrons on a finer mesh, with the empty bands raised by HSE06's shift. Tauc's line is fitted where α is 30,000 to 200,000 per cm, and no gap is given where it ends well below the cells' lowest transitions. The index is at 633 nm, from ε∞ in a finite field, with that spectrum's dispersion.", "check_against_measurements": {"summary": "Against measurements on dense films and bulk glasses of oxides and oxynitrides, this method's mean error, and its root-mean-square error in a change, were: density 1% low and 5% (45 cases); Young's modulus 18% low and 21% (29 cases); index 1% high and 3% (34 cases); dielectric constant κ 3% low and 37% (76 cases); Tauc gap 13% low and 23% (31 cases, and 1 with no value). Over amorphous materials of all sorts, they were 1% high and 2% for 50 bond lengths, and 1% high and 13% for 53 coordination numbers. No formation energy or thermal conductivity was compared.", "properties": {"density": {"bar": "met", "least_change_taken_as_resolved": "12%"}, "Young's modulus": {"bar": "missed, with an error in a change of 21% (23% among films), against a bar of 11% and 64% for predicting no change", "least_change_taken_as_resolved": "26%"}, "refractive index": {"bar": "missed, with an error in a change of 4.1% among films, against a bar of 3.5% and 19% for predicting no change", "least_change_taken_as_resolved": "7%"}, "dielectric constant κ": {"bar": "missed, with an error in a change of 37% (45% among films), against a bar of 15% and 90% for predicting no change", "least_change_taken_as_resolved": "57%"}, "Tauc gap": {"bar": "missed, with an error in a change of 23%, against a bar of 9% and 39% for predicting no change", "least_change_taken_as_resolved": "26%"}, "mean bond length": {"bar": "missed, with an error in a change of 2.7% among films, against a bar of 2% and 22% for predicting no change", "least_change_taken_as_resolved": "4%"}, "mean coordination number": {"bar": "missed, with an error in a change of 13% (15% among films), against a bar of 10% and 69% for predicting no change", "least_change_taken_as_resolved": "17%"}}}, "atoms_in_the_cell": {"Al": 30, "O": 59, "Sr": 14}, "density_g_per_cm3": 3.52, "youngs_modulus_gpa": 85.856, "mean_coordination": 4.977, "mean_bond_length_angstrom": 2.127, "formation_energy_ev_per_atom": -3.241, "static_dielectric_constant": 10.393, "refractive_index": 1.683, "tauc_gap_ev": 5.143, "bulk_modulus_gpa": 74.077, "shear_modulus_gpa": 32.849, "electronic_dielectric_constant": 2.78, "hse06_gap_between_levels_at_gamma_ev": 4.357, "failures": [], "structure_from_the_learned_potential": {"cubic_cell_side_angstrom": 11.212, "positions_angstrom": {"Al": [[3.541, 3.426, 8.923], [1.04, 7.566, 7.99], [9.771, 7.026, 7.679], [9.585, 6.227, 0.703], [1.061, 10.103, 3.804], [9.836, 5.646, 3.629], [3.313, 0.626, 2.24], [3.651, 5.933, 4.718], [2.573, 9.533, 9.931], [0.7, 7.422, 4.989], [0.818, 8.135, 1.143], [10.435, 0.288, 5.563], [6.874, 8.628, 8.268], [6.231, 7.795, 5.441], [7.686, 2.0, 10.015], [8.193, 0.248, 7.782], [2.993, 3.625, 2.885], [6.395, 3.215, 7.697], [1.891, 10.715, 7.543], [6.917, 7.132, 11.153], [6.02, 1.186, 2.959], [0.844, 5.107, 1.848], [1.937, 1.302, 10.473], [0.361, 3.409, 4.645], [10.298, 0.743, 10.151], [0.457, 11.201, 1.295], [8.047, 5.079, 6.139], [2.022, 4.964, 6.62], [8.137, 4.982, 9.301], [7.213, 10.859, 4.732]], "O": [[8.756, 0.977, 10.939], [3.335, 2.245, 10.186], [7.031, 3.653, 6.158], [8.62, 3.5, 10.077], [11.122, 7.509, 6.601], [3.701, 4.893, 9.916], [6.731, 2.8, 2.585], [10.854, 5.016, 0.547], [7.088, 10.358, 8.59], [1.936, 6.173, 5.08], [2.073, 11.2, 9.295], [0.431, 4.305, 6.146], [2.232, 4.169, 1.39], [2.1, 6.227, 7.907], [9.036, 4.642, 4.776], [11.099, 4.427, 3.197], [7.225, 6.414, 5.461], [8.795, 5.78, 2.211], [5.7, 8.35, 7.007], [10.549, 2.02, 5.165], [6.283, 7.643, 9.598], [9.749, 0.401, 8.525], [11.055, 10.613, 10.96], [3.374, 11.178, 6.781], [8.545, 8.199, 7.92], [4.24, 9.777, 10.249], [1.944, 9.028, 8.232], [0.337, 2.03, 10.145], [8.958, 5.417, 7.688], [0.516, 0.16, 6.735], [7.409, 1.812, 8.21], [4.002, 2.232, 2.566], [5.823, 0.799, 4.793], [2.098, 3.558, 7.939], [6.541, 4.647, 8.7], [0.714, 9.621, 2.114], [1.707, 8.836, 4.784], [10.621, 10.363, 4.313], [2.142, 0.561, 0.876], [10.506, 7.194, 3.964], [2.444, 11.186, 3.611], [6.126, 1.645, 10.633], [4.026, 5.008, 3.256], [2.02, 3.101, 4.223], [4.749, 2.72, 7.844], [6.925, 9.174, 4.632], [3.792, 4.871, 6.142], [8.522, 0.16, 5.988], [7.637, 8.534, 0.709], [4.951, 11.166, 2.175], [10.794, 1.208, 2.061], [10.348, 7.787, 0.834], [10.909, 7.099, 9.064], [4.742, 7.31, 4.609], [7.635, 0.218, 3.124], [1.471, 6.73, 1.952], [5.922, 6.036, 0.869], [1.914, 8.303, 10.99], [8.421, 6.217, 10.56]], "Sr": [[6.51, 5.314, 3.14], [9.474, 8.967, 10.136], [11.146, 2.465, 7.643], [4.815, 0.404, 8.781], [6.238, 10.448, 0.273], [8.249, 2.384, 4.498], [9.069, 9.035, 2.808], [3.609, 6.541, 0.75], [4.674, 6.32, 8.137], [5.052, 3.419, 0.476], [9.498, 2.872, 1.24], [3.774, 2.134, 5.629], [1.158, 4.949, 9.859], [4.013, 9.755, 4.912]]}}, "structure_relaxed_by_dft": {"cubic_cell_side_angstrom": 11.202, "positions_angstrom": {"Al": [[3.524, 3.414, 8.908], [1.029, 7.558, 8.001], [9.747, 7.059, 7.667], [9.57, 6.225, 0.721], [1.087, 10.084, 3.809], [9.817, 5.643, 3.645], [3.336, 0.61, 2.223], [3.64, 5.896, 4.717], [2.59, 9.509, 9.911], [0.705, 7.413, 4.995], [0.819, 8.12, 1.134], [10.422, 0.291, 5.544], [6.845, 8.633, 8.246], [6.231, 7.785, 5.417], [7.72, 2.003, 9.973], [8.178, 0.237, 7.759], [2.985, 3.588, 2.869], [6.381, 3.232, 7.712], [1.876, 10.711, 7.541], [6.908, 7.126, 11.134], [6.014, 1.206, 2.938], [0.836, 5.079, 1.849], [1.947, 1.294, 10.46], [0.344, 3.394, 4.634], [10.299, 0.73, 10.16], [0.49, 11.176, 1.296], [8.047, 5.115, 6.124], [2.004, 4.947, 6.626], [8.143, 4.982, 9.303], [7.198, 10.867, 4.713]], "O": [[8.749, 0.968, 10.938], [3.348, 2.233, 10.174], [6.977, 3.735, 6.176], [8.687, 3.488, 10.021], [11.11, 7.505, 6.6], [3.687, 4.882, 9.909], [6.749, 2.812, 2.564], [10.822, 5.002, 0.564], [7.031, 10.369, 8.551], [1.933, 6.159, 5.089], [2.094, 11.176, 9.291], [0.423, 4.286, 6.137], [2.218, 4.133, 1.379], [2.077, 6.207, 7.92], [9.044, 4.616, 4.793], [11.079, 4.427, 3.203], [7.31, 6.47, 5.392], [8.774, 5.8, 2.232], [5.677, 8.316, 6.986], [10.503, 2.022, 5.158], [6.289, 7.633, 9.575], [9.715, 0.358, 8.546], [11.05, 10.584, 10.965], [3.367, 11.18, 6.785], [8.523, 8.236, 7.9], [4.26, 9.74, 10.242], [1.947, 9.018, 8.217], [0.348, 2.008, 10.122], [8.922, 5.451, 7.687], [0.499, 0.178, 6.739], [7.436, 1.83, 8.159], [4.031, 2.217, 2.556], [5.829, 0.839, 4.784], [2.072, 3.537, 7.938], [6.527, 4.62, 8.774], [0.757, 9.599, 2.118], [1.72, 8.825, 4.806], [10.63, 10.357, 4.295], [2.17, 0.535, 0.862], [10.507, 7.189, 3.965], [2.48, 11.15, 3.598], [6.148, 1.678, 10.58], [4.013, 4.971, 3.253], [2.003, 3.067, 4.204], [4.743, 2.713, 7.843], [6.861, 9.195, 4.614], [3.776, 4.844, 6.152], [8.513, 0.15, 5.97], [7.62, 8.528, 0.711], [4.976, 11.155, 2.145], [10.835, 1.227, 2.024], [10.331, 7.79, 0.84], [10.872, 7.112, 9.064], [4.75, 7.257, 4.604], [7.637, 0.244, 3.115], [1.47, 6.702, 1.924], [5.915, 6.024, 0.856], [1.917, 8.286, 10.97], [8.41, 6.205, 10.57]], "Sr": [[6.492, 5.308, 3.123], [9.445, 8.967, 10.136], [11.074, 2.487, 7.648], [4.788, 0.411, 8.785], [6.27, 10.473, 0.261], [8.18, 2.402, 4.563], [9.062, 9.038, 2.793], [3.61, 6.544, 0.739], [4.64, 6.324, 8.158], [5.064, 3.443, 0.435], [9.437, 2.842, 1.288], [3.765, 2.133, 5.633], [1.145, 4.925, 9.88], [4.018, 9.733, 4.96]]}}, "run_times": ["melt and quench on the learned potential PET-MAD-S 1.6 (with VASP's single points, to correct its pressure), 6 runs (98 to 103 atoms): 6,741 to 10,944 s each on 4 vCPUs (AMD EPYC).", "r²SCAN+rVV10 relaxation in VASP, 6 runs (98 to 103 atoms): 309 to 832 s each on 16 vCPUs (AMD EPYC, Intel Xeon).", "r²SCAN response to a field in VASP, 4 runs (103 atoms): 737 to 1,138 s each on 16 vCPUs (AMD EPYC, Intel Xeon).", "r²SCAN+rVV10 force constants in VASP, 4 runs (103 atoms): 472 to 678 s each on 16 vCPUs (AMD EPYC, Intel Xeon).", "r²SCAN+rVV10 elastic constants in VASP, 6 runs (98 to 103 atoms): 952 to 1,231 s each on 16 vCPUs (AMD EPYC, Intel Xeon).", "HSE06 levels in VASP, 4 runs (103 atoms): 147 to 329 s each on 16 vCPUs (AMD EPYC, Intel Xeon).", "r²SCAN optical spectrum in VASP, 4 runs (103 atoms): 667 to 944 s each on 16 vCPUs (AMD EPYC, Intel Xeon)."]}